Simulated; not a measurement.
{"formula": "LiAm3TaO6", "space_group": "R-3c", "property": "effective masses", "method": {"name": "r²SCAN without spin–orbit coupling or phonons, as the bare bands' conductivity masses, averaged over each edge's carriers at 300 K", "program": "The DFT code and BoltzTraP2 26.3.1"}, "notes": ["A carrier's mass is the harmonic mean over directions.", "The distance to the next band is the least at one k-point, among the states within 0.1 eV of the edge.", "The masses are averaged over magnetic domains.", "The moments are held in their order, which a real crystal may have lost at 300 K. Another order, even of nearly the same energy, can halve or double a heavy mass.", "In reality an actinide's 5f bands are much changed by spin–orbit coupling and by correlation, which are left out, so the figures for any edge that is made of them are only a rough guide.", "Coordinates of k are in the reciprocal axes of the conventional cell.", "The remaining notes are on the crystal's structure and ground state.", "Nearly all the compounds of Am from which the hull is built are copies of like elements' compounds, so a missing competing phase is likelier than usual.", "A partly filled 5f shell has several states in r²SCAN, and a calculation can end in one that is up to 0.1 eV per atom above the lowest, with another gap and another ranking of the magnetic orders. In our tests against measurement, r²SCAN bound trivalent americium too weakly, by about 0.8 eV for each Am atom, and tetravalent by 0.4. So it can make americium divalent where it really isn't.", "The ground state's moments on americium are the spins alone, without the orbital moments that spin–orbit coupling brings. In trivalent americium, the usual kind, the orbital moment cancels the spin, so americium may really have no moment.", "r²SCAN puts the filled 5f levels of americium too high and the empty ones too low, so the real gap may be much wider than r²SCAN's, as it was by 1.5 to 2 eV in our tests of three dioxides.", "The ground state's two gaps alone don't show whether spin–orbit coupling has inverted the bands.", "With spin–orbit coupling a gap in r²SCAN is usually too narrow, unless the bands are inverted, so it needn't be nearer the real one than the gap without.", "r²SCAN can choose the wrong magnetic order, or give one to a crystal that really has none."], "caution": "Some of these results are doubtful; see the notes after them.", "structure": {"cell": {"a": 9.666, "c": 11.196}, "sites": [["Li", "6a", 0, 0, 0.25], ["Am", "18e", 0.3512, 0, 0.25], ["Ta", "6b", 0, 0, 0], ["O", "36f", 0.021, 0.177, 0.3933]], "relaxed_in": "r²SCAN", "starting_structure": "a guess, made by putting other elements into another crystal's structure, with its cell estimated from like compounds, by learned potentials and a fit to DFT's volumes"}, "values": {"electron_mass_mₑ": 1.4, "electron_masses_by_direction_mₑ": {"in the ab plane": 2.1, "along c": 0.87}, "electron_density_of_states_mass_mₑ": 1.9, "effective_density_of_conduction_states_at_300_K_per_cm3": 6.4e+19, "conduction_bottom_at": "zone-boundary point k = (0.5, 0.5, 0)", "distance_to_the_next_conduction_band_of_its_spin_eV": 0.4, "hole_mass_mₑ": 16, "hole_masses_by_direction_mₑ": {"in the ab plane": 16, "along c": 16}, "hole_density_of_states_mass_mₑ": 11, "effective_density_of_valence_states_at_300_K_per_cm3": 8.8e+20, "valence_top_at": "zone-boundary point k = (0.5, 0, 0.5)", "distance_to_the_next_valence_band_of_its_spin_eV": 0.04}, "ground_state": {"method": "r²SCAN", "program": "dft", "energy_above_hull_meV_per_atom": 20, "magnetic_order": "antiferromagnetic"}, "notes_on_the_results": {"notes": ["Spin–orbit coupling, which is left out, takes much of r²SCAN's gap, so the real masses may be far from these, and even several times lighter.", "The gap of these bands, 0.46 eV, is well under HSE06's, 1.37, so their edges may be other states than the real ones, or have other shapes.", "The remaining notes are on the crystal's structure and ground state.", "In its magnetic order, a distortion strains the crystal by up to 0.4% and shifts atoms by up to 0.03 Å, which is averaged out in the structure that is given."], "on_the_method": {"known_error": "We have no test on magnets or on bands as narrow as its holes', whose masses depend strongly on the functional, and whose real carriers often hop as small polarons."}}, "run_times": {"this_property": ["r²SCAN single point with band energies, 5 runs (22 atoms, 128 k-points, spin-polarised): from 2.6 min (bands at 55 k-points) to 6.6 min (bands at 295 k-points) on 16 vCPUs (Intel Xeon), summing to 26 min.", "BoltzTraP2, band interpolation and Boltzmann transport (22 atoms, 36 bands, 575 irreducible k-points): 12 s on 4 vCPUs (Intel Xeon).", "Together these used 7.0 vCPU-hours."]}}